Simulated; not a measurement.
{"material": "amorphous SiO₂/largely crystalline HfO₂ with an oxide layer of 50% Li and 50% Ta", "family": "dipole layers between amorphous silica and largely crystalline hafnia", "design": {"dopant": "Li", "codopant": "Ta", "share": 50}, "added_cations_1e14_per_cm2": {"Li": 3.63, "Ta": 3.63}, "method": "Learned potentials made this structure. NEP89 quenched the two films, and PET-MAD relaxed them, and then, with every mass set to 25 u, melted the middle of the stack at 5000 K, held it at 3200 K for 4.5 ps, cooled it to 1400 K in 9 ps and then to 100 K, and relaxed it. r²SCAN at 500 eV (PAW, Γ point, dipole correction) then relaxed it for up to 12 steps, towards 0.12 eV/Å. Atoms tagged 0 stayed where the potentials put them, and those tagged 2 moved as one body. The undoped stacks' and crystalline oxides' values were calculated beforehand in the DFT code, with the same PAW files. A threshold shift is the vacuum step of a blank, which is the same stack with a layer of HfO₂, less this stack's.", "check_against_measurements": "This method missed its check: for six elements, differences between mean shifts were 0.32 V off, where 0.25 was allowed and predicting no change gives 0.44. That supports a large change's direction, and not its size. The other quantities are unchecked. No measured shift was compared for Li.", "limits": "There is no silicon channel, gate metal or fixed charge, and the layer was put at the interface by hand. The potentials have no explicit long-range electrostatics. PET-MAD's energies favour large dipoles more than r²SCAN's do, so it probably exaggerates differences between layers. The slab's free faces can set its gap. The melt's height is fixed by an assumed volume for each oxide, which the added thickness mostly repeats.", "note": "This is one small glass. Its step scatters from glass to glass by 0.6 to 1.2 V, depending on the layer, so only the mean of many is a prediction. A state's shares are as the DFT code divides it among the atoms, and another division would give other shares.", "zero_of_the_shifts": "The blank only adds HfO₂ to HfO₂, which should shift nothing, yet its vacuum step lies 0.26 ± 0.05 V from that of the stack with no layer, for an unknown cause. So the zero of these shifts is unsure by about that much, and those from the blank were mostly more negative than the measured ones.", "threshold_shift_of_all_cells_V": {"mean": -0.584, "standard_error": 0.069, "cells": 128, "mean_from_the_stack_with_no_layer": -0.319}, "r2SCAN": {"vacuum_step_hafnia_less_silica_eV": -1.372, "slab_gap_eV": 3.8, "highest_filled_state_shares": {"O": 0.94, "Si": 0.0, "Hf": 0.05, "Li": 0.0, "Ta": 0.0}, "lowest_empty_state_shares": {"O": 0.34, "Si": 0.01, "Hf": 0.05, "Li": 0.0, "Ta": 0.6}, "threshold_shift_V": 0.006, "largest_force_left_eV_per_angstrom": 0.087, "dopants": {"Li": {"effective_coordination_number": 2.86, "oxygen_bond_angstrom": 1.922, "share_of_its_oxygens_on_Si": 0.58, "share_of_its_oxygens_on_Hf": 0.33}, "Ta": {"effective_coordination_number": 4.93, "oxygen_bond_angstrom": 1.945, "share_of_its_oxygens_on_Si": 0.47, "share_of_its_oxygens_on_Hf": 0.53}}, "Si_O_Si_bridges": 40, "oxygens_on_one_Si": 17, "O_O_bonds": 0}, "structure_from_the_learned_potentials": {"cell_angstrom": [10.5, 10.5, 29.0], "elements": "O O O O O Si Si O Si Si Si Si O O O O O O Si O O O Si O Si Si O Si Si O O O O O O Si O O O O Si O O O O Si Si Si O O O Si Si Si O O O O O O O Si O O O Si O O Si Si O O Hf O O O Hf Hf O O O O Hf O O Hf O O Hf O Hf O O O Hf O O O O O Hf Hf O O O O O O O Hf O O O O O O O Hf Hf Hf Hf O O O O O Hf O O Hf Hf O O Hf Hf O O Hf Hf O Hf Hf O O O O Li O Ta O Li O O Ta O Ta O Li Ta O Li O O O", "tags": "00011101110100101100001110110011101000110001010010101100001001111000111112211211212111211122221112222112222221121112112221112222221211211211122111111111111111111111", "positions_angstrom": [[0.65, 7.372, 8.906], [7.923, 1.244, 9.134], [8.606, 9.774, 6.121], [10.096, 3.957, 12.391], [4.219, 7.068, 13.936], [7.692, 6.97, 10.344], [7.054, 9.508, 6.564], [6.486, 7.675, 11.103], [7.825, 2.85, 9.445], [8.13, 0.478, 14.816], [3.577, 5.791, 7.496], [3.38, 7.618, 18.454], [9.646, 9.429, 8.429], [1.666, 3.479, 5.569], [9.014, 7.919, 10.426], [0.365, 2.667, 7.667], [9.23, 9.951, 15.402], [2.892, 6.501, 11.571], [6.63, 6.561, 7.299], [2.725, 1.775, 7.191], [2.504, 6.864, 6.897], [7.392, 6.573, 8.744], [0.982, 3.176, 11.963], [0.798, 1.667, 11.394], [5.467, 3.54, 11.08], [6.426, 0.661, 8.872], [5.501, 0.345, 10.162], [8.309, 4.278, 12.025], [10.016, 9.482, 6.861], [9.395, 3.806, 5.796], [8.599, 3.157, 10.8], [8.196, 5.66, 11.2], [2.941, 0.146, 11.174], [0.58, 0.2, 6.678], [4.42, 2.352, 11.44], [1.262, 1.297, 7.68], [8.175, 3.65, 8.11], [7.003, 2.709, 5.87], [6.253, 3.182, 9.732], [4.978, 0.06, 12.672], [0.353, 3.848, 6.521], [1.536, 0.612, 9.109], [5.041, 6.431, 7.588], [4.589, 4.862, 10.75], [3.737, 4.37, 6.75], [3.014, 6.19, 13.222], [5.783, 1.675, 6.179], [3.136, 2.977, 6.185], [10.2, 5.215, 15.523], [4.432, 2.27, 5.452], [1.438, 2.981, 13.567], [7.929, 3.869, 6.523], [3.001, 5.209, 10.532], [1.422, 0.344, 10.667], [6.676, 9.743, 8.137], [6.801, 7.912, 6.394], [5.627, 1.62, 7.814], [6.175, 0.134, 5.738], [7.997, 3.65, 16.43], [0.434, 5.36, 7.137], [0.163, 8.031, 6.444], [10.253, 8.542, 9.643], [0.56, 9.469, 10.742], [8.27, 4.521, 13.784], [8.039, 6.069, 17.571], [0.928, 6.899, 7.35], [2.892, 5.455, 8.928], [7.207, 5.324, 6.412], [4.437, 0.728, 11.321], [9.177, 8.494, 16.125], [1.921, 4.069, 10.984], [0.229, 7.944, 16.206], [1.273, 10.159, 19.511], [1.547, 0.023, 21.535], [10.291, 8.128, 23.545], [6.78, 1.215, 19.834], [6.825, 2.317, 17.825], [3.294, 1.439, 22.018], [9.961, 3.863, 19.046], [1.352, 0.648, 17.801], [6.796, 0.069, 23.49], [5.174, 0.989, 17.86], [10.292, 6.688, 22.021], [5.869, 8.022, 16.195], [8.373, 8.777, 17.522], [8.615, 5.244, 19.423], [5.043, 7.802, 21.731], [3.323, 6.418, 19.609], [1.443, 4.875, 19.438], [5.187, 6.145, 17.729], [5.044, 9.276, 23.12], [8.554, 5.274, 21.536], [3.293, 0.07, 23.491], [8.54, 7.8, 21.734], [3.108, 3.374, 14.775], [6.158, 5.41, 15.277], [2.274, 8.64, 18.916], [6.79, 8.128, 23.548], [5.043, 2.554, 21.728], [6.795, 5.318, 23.49], [5.044, 4.025, 23.118], [10.474, 2.164, 17.942], [3.117, 7.413, 16.803], [10.296, 5.319, 23.495], [3.294, 5.32, 23.493], [3.294, 8.13, 23.546], [8.554, 0.022, 21.536], [1.546, 5.272, 21.536], [10.296, 0.068, 23.493], [9.943, 3.286, 14.484], [1.258, 5.86, 17.753], [8.544, 2.551, 21.733], [3.342, 0.924, 19.813], [7.041, 3.86, 19.25], [3.044, 2.136, 16.28], [1.543, 7.801, 21.734], [3.466, 3.888, 19.704], [5.176, 4.879, 19.318], [3.292, 6.69, 22.02], [6.791, 6.689, 22.021], [1.544, 9.275, 23.12], [7.087, 10.177, 13.853], [6.907, 9.173, 19.541], [4.753, 8.516, 18.631], [5.048, 0.026, 21.535], [10.295, 2.878, 23.542], [8.544, 9.274, 23.12], [6.792, 2.88, 23.544], [1.546, 2.551, 21.731], [1.546, 4.024, 23.12], [6.683, 7.688, 18.15], [3.296, 2.879, 23.545], [6.776, 6.44, 19.851], [3.456, 2.346, 18.225], [6.793, 1.441, 22.02], [10.285, 1.204, 19.912], [8.869, 1.695, 14.062], [8.547, 4.024, 23.12], [5.198, 10.369, 19.475], [1.651, 3.221, 18.315], [8.598, 10.301, 19.39], [10.295, 1.438, 22.018], [5.045, 5.275, 21.534], [5.084, 3.489, 17.756], [3.57, 4.678, 13.24], [3.018, 5.113, 15.782], [6.587, 9.222, 12.218], [0.234, 2.511, 16.03], [8.055, 5.418, 15.708], [8.416, 7.306, 15.297], [6.208, 3.855, 14.036], [6.593, 3.847, 12.206], [10.122, 9.128, 19.56], [4.738, 6.668, 15.798], [6.912, 1.096, 15.798], [1.232, 6.337, 15.978], [10.316, 6.233, 19.965], [5.091, 6.716, 11.652], [5.369, 0.6, 14.514], [8.6, 1.233, 17.912], [2.475, 0.292, 16.248], [4.879, 2.434, 14.319], [1.669, 6.545, 14.032], [4.086, 10.222, 15.346]]}, "structure_after_r2SCAN": {"cell_angstrom": [10.5, 10.5, 29.0], "elements": "O O O O O Si Si O Si Si Si Si O O O O O O Si O O O Si O Si Si O Si Si O O O O O O Si O O O O Si O O O O Si Si Si O O O Si Si Si O O O O O O O Si O O O Si O O Si Si O O Hf O O O Hf Hf O O O O Hf O O Hf O O Hf O Hf O O O Hf O O O O O Hf Hf O O O O O O O Hf O O O O O O O Hf Hf Hf Hf O O O O O Hf O O Hf Hf O O Hf Hf O O Hf Hf O Hf Hf O O O O Li O Ta O Li O O Ta O Ta O Li Ta O Li O O O", "tags": "00011101110100101100001110110011101000110001010010101100001001111000111112211211212111211122221112222112222221121112112221112222221211211211122111111111111111111111", "positions_angstrom": [[0.65, 7.372, 8.906], [7.923, 1.244, 9.134], [8.606, 9.774, 6.121], [10.16, 3.894, 12.38], [4.356, 6.919, 13.882], [7.718, 6.934, 10.34], [7.054, 9.508, 6.564], [6.495, 7.619, 11.085], [7.841, 2.841, 9.439], [8.24, 0.279, 14.71], [3.577, 5.791, 7.496], [3.557, 7.366, 18.403], [9.646, 9.429, 8.429], [1.666, 3.479, 5.569], [9.015, 7.913, 10.424], [0.365, 2.667, 7.667], [9.345, 9.744, 15.278], [2.95, 6.426, 11.562], [6.63, 6.561, 7.299], [2.725, 1.775, 7.191], [2.504, 6.864, 6.897], [7.392, 6.573, 8.744], [1.032, 3.116, 11.946], [0.809, 1.61, 11.392], [5.494, 3.504, 11.087], [6.426, 0.661, 8.872], [5.504, 0.317, 10.147], [8.375, 4.24, 12.0], [10.016, 9.482, 6.861], [9.395, 3.806, 5.796], [8.652, 3.138, 10.771], [8.254, 5.632, 11.188], [2.966, 0.114, 11.16], [0.58, 0.2, 6.678], [4.456, 2.31, 11.465], [1.262, 1.297, 7.68], [8.175, 3.65, 8.11], [7.003, 2.709, 5.87], [6.271, 3.132, 9.738], [5.029, -0.021, 12.636], [0.353, 3.848, 6.521], [1.536, 0.612, 9.109], [5.041, 6.431, 7.588], [4.622, 4.808, 10.688], [3.737, 4.37, 6.75], [3.126, 6.064, 13.193], [5.783, 1.675, 6.179], [3.136, 2.977, 6.185], [10.349, 5.035, 15.464], [4.432, 2.27, 5.452], [1.521, 2.888, 13.527], [7.929, 3.869, 6.523], [3.031, 5.147, 10.511], [1.443, 0.306, 10.659], [6.676, 9.743, 8.137], [6.801, 7.912, 6.394], [5.627, 1.62, 7.814], [6.175, 0.134, 5.738], [8.236, 3.43, 16.27], [0.434, 5.36, 7.137], [0.163, 8.031, 6.444], [10.25, 8.534, 9.64], [0.583, 9.435, 10.735], [8.348, 4.401, 13.737], [8.198, 5.852, 17.492], [0.928, 6.899, 7.35], [2.892, 5.455, 8.928], [7.207, 5.324, 6.412], [4.461, 0.689, 11.321], [9.32, 8.302, 16.034], [1.959, 3.995, 10.943], [0.368, 7.768, 16.172], [1.451, 9.904, 19.406], [1.731, -0.27, 21.44], [10.476, 7.836, 23.45], [6.955, 0.957, 19.739], [7.005, 2.068, 17.735], [3.478, 1.147, 21.923], [10.128, 3.612, 18.923], [1.52, 0.375, 17.683], [6.98, -0.223, 23.394], [5.357, 0.748, 17.764], [10.476, 6.395, 21.926], [6.034, 7.846, 16.134], [8.516, 8.573, 17.429], [8.795, 4.989, 19.33], [5.227, 7.51, 21.636], [3.53, 6.144, 19.53], [1.608, 4.603, 19.348], [5.341, 5.93, 17.645], [5.228, 8.983, 23.024], [8.739, 4.982, 21.44], [3.478, -0.222, 23.396], [8.725, 7.508, 21.638], [3.222, 3.223, 14.701], [6.283, 5.229, 15.233], [2.455, 8.356, 18.928], [6.974, 7.836, 23.452], [5.227, 2.261, 21.632], [6.979, 5.026, 23.395], [5.228, 3.733, 23.023], [10.653, 1.903, 17.837], [3.278, 7.224, 16.755], [10.481, 5.027, 23.4], [3.478, 5.028, 23.398], [3.479, 7.838, 23.45], [8.739, -0.27, 21.44], [1.73, 4.98, 21.44], [10.48, -0.224, 23.398], [10.007, 3.098, 14.466], [1.457, 5.614, 17.682], [8.728, 2.259, 21.638], [3.523, 0.666, 19.714], [7.23, 3.613, 19.134], [3.176, 1.958, 16.185], [1.727, 7.508, 21.639], [3.66, 3.621, 19.599], [5.354, 4.633, 19.212], [3.476, 6.398, 21.925], [6.975, 6.397, 21.926], [1.728, 8.983, 23.025], [7.163, 9.996, 13.779], [7.082, 8.923, 19.471], [4.924, 8.274, 18.578], [5.233, -0.266, 21.439], [10.48, 2.586, 23.447], [8.728, 8.982, 23.025], [6.976, 2.587, 23.449], [1.731, 2.258, 21.636], [1.73, 3.732, 23.025], [6.848, 7.46, 18.082], [3.48, 2.586, 23.449], [6.952, 6.178, 19.763], [3.644, 2.102, 18.125], [6.977, 1.149, 21.924], [10.463, 0.944, 19.812], [8.967, 1.506, 13.961], [8.731, 3.732, 23.024], [5.371, 10.126, 19.384], [1.823, 2.936, 18.263], [8.776, 10.042, 19.289], [10.479, 1.145, 21.923], [5.229, 4.983, 21.438], [5.272, 3.255, 17.646], [3.655, 4.543, 13.163], [3.145, 4.939, 15.706], [6.611, 9.135, 12.167], [0.39, 2.258, 15.923], [8.172, 5.245, 15.629], [8.564, 7.114, 15.206], [6.325, 3.696, 14.006], [6.641, 3.821, 12.181], [10.3, 8.875, 19.446], [4.88, 6.512, 15.737], [7.062, 0.912, 15.726], [1.352, 6.15, 15.922], [10.495, 5.961, 19.874], [5.065, 6.699, 11.537], [5.471, 0.448, 14.479], [8.77, 0.995, 17.816], [2.54, 0.136, 16.068], [5.017, 2.293, 14.289], [1.79, 6.431, 14.007], [4.201, 10.029, 15.28]]}, "run_times": ["melt and quench of 2 cells with the learned potential PET-MAD, 64 runs (164 atoms): 1,994 to 6,087 s each on 4 vCPUs (AMD EPYC, Intel Xeon).", "r²SCAN relaxation, 128 runs (164 atoms): 133 to 857 s each on 16 vCPUs (AMD EPYC, Intel Xeon).", "HSE06 single point, 4 runs (164 atoms): 592 to 781 s each on 16 vCPUs (AMD EPYC, Intel Xeon)."]}